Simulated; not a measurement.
{"film": "amorphous In–Ga–Zn oxide (In:Ga:Zn = 3:2:1)", "defect": "an oxygen vacancy", "method": "Plane-wave PAW DFT in VASP 6.6.1, with the potentials In_d, Ga_d_GW, Zn, O and H, at 450 eV, in a periodic amorphous cell of about 72 metal atoms, made self-consistent at the one k-point (¼, ¼, ¼). Each run begins with a rough one in PBEsol, which in a charged cell gives a BRMIX warning, as it starts from neutral atoms. Every run is a single point at a structure that r²SCAN relaxed in our DFT code, in a cell that a learned potential had quenched. A defect's structure is a minimum from a search about one site. It needn't be the lowest there, nor its charge the stable one. The cell has one defect for about 100 O, and a uniform background cancels any charge. Its O are matched to the perfect film's by the least movement, which also names any vacant site, and a distance from the defect is from the nearest of that site and its H. r²SCAN and LAK are meta-GGAs, and HSE06 is a screened hybrid. A shift is a core electron's binding energy, as XPS sees it, less its element's mean in the perfect cell. An initial-state shift has no hole, and is that of the depth of r²SCAN's 1s level, for the metals too. A shift with the hole comes from the cost in total energy of taking an electron from one atom's O 1s, In 3d, Ga 2p or Zn 2p shell and out of the cell, while the valence electrons relax, without spin, and the atoms and the other core electrons are held. That cost less the 1s level's depth is set against its mean over eight O, or two atoms of that metal, drawn at random from the perfect cell, and the difference is added to the initial-state shift. A defect's cell is aligned with the perfect one on the levels of the half of the atoms that lie furthest from the defect. The atoms described are any hydroxyl's O, the nearest metal to any H on metal and, where electrons are trapped, the nearby metal or pair of metals whose spheres gain most s electrons in r²SCAN. Beside an H, those must also match the metals that hold the electrons in our DFT code. If that leaves no O or no metal, the most changed one is added, which is that within 4 Å whose 1s level the defect moves most, up or down. In, Ga and Zn count as bonded to O within 2.65, 2.35 and 2.5 Å, and to H within 2.45, 2.2 and 2.25, and H to O within 1.3.", "film's_making": "The film is modelled by 8 cubic, periodic and stoichiometric cells of 174 atoms, with no surface and no hydrogen of their own. A learned potential cooled each from a melt, at 10 K/ps from 1,900 to 700 K, at no pressure. r²SCAN relaxed the cells to zero pressure, though a cube keeps a shear stress of about 1 GPa, and aged them: it put a vacancy (neutral, and +2) or a proton at each O, or a hydride beside each metal atom, relaxed, undid that and relaxed again, and kept any form that was over 0.04 eV lower with no O–O or metal–metal bond. A wider search can still find lower ones. A sputtered or ALD film isn't made so, and its structure may differ.", "known_errors": "An initial-state shift can have the wrong sign beside a defect: in our first 450 or so defects, r²SCAN's hole added 0.4 to 1.0 eV at a hydroxyl, and took 0.3 to 1.0 eV from a metal with trapped electrons, 0.2 ± 0.1 from a hydride's metal and 0.1 ± 0.2 from an O beside a vacancy. Beside a charged defect that was alone, with no free carriers, the shifts would be roughly 0.2 eV higher for each positive charge and lower for each negative one, which can be 100% of them, and that isn't added. The few drawn atoms leave the zero of the shifts with a hole unsure by about 0.04 eV, or 8% of a shift of 0.5 eV. In five defects' cells, a cutoff of 600 eV or four k-points moved r²SCAN's shifts by at most 0.01 eV, or 2% of their mean size. Between gases, such shifts were within about 5% of those of PySCF with all electrons, though each metal had only two or three gases. No larger cell was tried, and no second code has repeated a film.", "lab_check": "Against hydroxyls' measured O 1s shifts in eight crystalline hydroxides and oxyhydroxides, r²SCAN's were 14% (0.16 eV) off on average, mostly too small, which passes our bar of 25%. LAK's and HSE06's were 12% off. In amorphous InGaZnO₄, ZnGa₂O₄ and ZnAl₂O₄, seven separations of O 1s from a metal's line, less the same in that metal's own oxide, were 92% (0.23 eV) off in r²SCAN, which misses that bar, though the sources themselves scatter by 0.1 to 0.3 eV. The shifts of metal–metal bonds in GaSe and InSe had the right sign and were 33% too small, but are too few for a test. No shift at a vacancy or a hydride was checked.", "series": "XPS shifts: oxygen vacancies in amorphous In–Ga–Zn oxide (In:Ga:Zn = 3:2:1)", "cell": {"name": "cell 1, site 157", "atoms_with_no_defect": "In36 Ga24 Zn12 O102", "side_Å": 13.07, "film's_density_g/cm³": 6.15}, "charge": "0", "metals_about_the_vacant_site_in_the_perfect_film": "In2GaZn", "atoms_within_4_Å_of_the_defect_or_described_below,_by_their_numbers_in_this_cell,_xyz_in_Å": "the vacant site: 0.00 0.00 0.00; Zn 70: 0.39 0.29 -1.61; Ga 48: -1.53 0.78 0.23; In 17: -0.11 -2.53 0.71; O 133: 2.23 1.40 -1.02; O 73: -1.99 0.70 2.08; In 7: 2.25 1.68 1.01; O 151: 1.21 1.05 2.62; O 110: 1.76 -2.07 1.47; O 85: -1.60 -0.67 -2.64; O 153: -2.01 2.37 -0.70; O 77: -2.10 -2.38 0.34; O 99: -0.58 -1.77 2.67; O 118: 1.20 -1.18 -2.80; O 137: -3.30 0.08 -0.16; O 127: -0.06 1.62 -3.04; In 19: -2.97 -1.61 -1.41; In 12: 1.30 -0.88 3.35; Zn 68: -0.75 3.10 -1.95; O 79: -0.55 -3.23 -1.90; Ga 47: -0.40 -1.99 -3.25", "atoms": [{"line": "O 1s of atom 153", "is": "the most changed O within 4 Å", "neighbours_(and_how_many_O_each_metal_has)": "Ga at 1.89 Å (3 O), Zn at 1.93 Å (4 O), In at 2.11 Å (5 O)", "from_the_defect_Å": 3.18, "in_the_perfect_film": "Ga at 1.85 Å (4 O), Zn at 1.95 Å (4 O), In at 2.16 Å (5 O)", "moved_from_there_Å": 0.11, "initial-state_shift_in_r²SCAN_eV": -0.37, "of_which_the_change_from_the_perfect_film_eV": -0.25, "shift_with_the_hole_eV": {"r²SCAN": -0.57, "LAK": -0.61, "HSE06": -0.63}}, {"line": "Ga 2p of atom 48", "is": "a metal with a share of the trapped electrons", "neighbours": "O at 1.89, 1.91 and 1.94 Å; nearest metal Zn at 2.70 Å", "from_the_defect_Å": 1.74, "in_the_perfect_film": "O at 1.84, 1.85, 1.88 and 1.89 Å; nearest metal Ga at 3.03 Å", "moved_from_there_Å": 0.2, "s_electrons_gained_in_r²SCAN": 0.09, "initial-state_shift_in_r²SCAN_eV": -0.07, "of_which_the_change_from_the_perfect_film_eV": 0.01, "shift_with_the_hole_eV": {"r²SCAN": -0.72, "LAK": -0.73, "HSE06": -0.78}}], "other_atoms_within_4_Å": {"columns": "the atom (and its neighbours), its distance from the defect in Å, its initial-state shift in r²SCAN, and the change in that from the perfect film, in eV", "rows": ["Zn 70 (4 O) 1.68 0.88 0.63", "In 17 (4 O, was 5 O) 2.63 0.56 0.20", "O 133 (InGa2Zn) 2.82 1.15 0.03", "O 73 (In2Ga) 2.96 -0.34 0.00", "In 7 (4 O, was 5 O) 2.98 0.02 -0.09", "O 151 (In3) 3.07 -0.42 0.10", "O 110 (In2Ga) 3.09 0.25 0.11", "O 85 (In2GaZn, was In2Ga) 3.16 0.33 -0.02", "O 77 (In3) 3.19 -0.23 0.07", "O 99 (In4) 3.26 -0.42 0.03", "O 118 (Ga2Zn) 3.27 0.08 -0.08", "O 137 (InGa2) 3.30 -0.14 -0.21", "O 127 (In2Zn2) 3.45 0.22 -0.14", "In 19 (5 O) 3.66 0.07 -0.03", "In 12 (6 O) 3.70 -0.23 0.10", "Zn 68 (4 O) 3.73 0.00 -0.09", "O 79 (Ga2) 3.78 0.11 0.12", "Ga 47 (4 O) 3.84 -0.07 0.03"]}, "initial-state_shifts_in_r²SCAN_of_the_cell's_101_O": {"mean_change_from_the_perfect_film_of_the_12_within_4_Å_eV": -0.02, "greatest_eV": {"here": 1.15, "at_the_same_sites_in_the_perfect_film": 1.12}, "number_over_+0.8_eV": {"here": 1, "at_the_same_sites_in_the_perfect_film": 1}}, "mean_seconds_for_one_hole_on_16_vCPUs,_with_the_last_two_starting_from_r²SCAN's_orbitals": {"the start in PBEsol": 266, "r²SCAN": 437, "LAK": 646, "HSE06": 2738}, "run_times": ["r²SCAN ground state, with core levels and field gradients, in VASP, 2 runs (173 to 174 atoms): 727 to 734 s each on 16 vCPUs (AMD EPYC, Intel Xeon).", "single points with a core hole in r²SCAN, then LAK, then HSE06, in VASP, 2 runs (173 atoms): 4,000 to 4,178 s each on 16 vCPUs (Intel Xeon).", "LAK ground state, with core levels and field gradients, in VASP (173 atoms): 578 s on 16 vCPUs (Intel Xeon).", "HSE06 ground state, with core levels and field gradients, in VASP (173 atoms): 3,073 s on 16 vCPUs (Intel Xeon)."]}